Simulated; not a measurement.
{"formula": "BaLaMgTaO6", "space_group": "F-43m", "property": "large polarons", "method": {"name": "r²SCAN, by Fröhlich's model and Feynman's solution of it, from the band masses, the Born charges and the vibrations at Γ", "program": "dft", "known_error": "In our tests on six simple semiconductors and halides, the electrons' coupling lay within 20% of the value that follows from measurements in five (listed by Devreese, arXiv:cond-mat/0004497) and was half of it in CuCl (whose measured phonon we took from memory), and holes, edges of d or f bands and compounds of Pb, Bi or Po weren't tested."}, "notes": ["Spin–orbit coupling is left out. Where an edge is made of the levels of Ta, other than s levels, it can change that carrier's mass severalfold, and the other values change with the mass.", "Masses are in electron masses, at the polar phonons' energy from each band edge, and α is the Fröhlich coupling. The model leaves out short-range forces, which can trap a carrier whatever its α.", "The remaining notes are on the crystal's structure and ground state.", "In a wide-gap oxide of Ti, V, Nb, Ta, Mo or W, the gap in r²SCAN is typically 0 to 15% below the measured edge of absorption, by our tests."], "caution": "Some of these results are doubtful; see the notes after them.", "values": {"electron_frohlich_coupling": null, "electron_polaron_binding_meV": null, "electron_polaron_mass_m_e": null, "hole_frohlich_coupling": null, "hole_polaron_binding_meV": null, "hole_polaron_mass_m_e": null, "mean_longitudinal_polar_phonon_meV": null}, "structure": {"cell": {"a": 8.049}, "sites": [["Ba", "4a", 0, 0, 0], ["La", "4b", 0.5, 0.5, 0.5], ["Mg", "4c", 0.25, 0.25, 0.25], ["Ta", "4d", 0.75, 0.75, 0.75], ["O", "24g", 0.5044, 0.25, 0.25]], "relaxed_in": "r²SCAN", "starting_structure": "a calculated one from the Materials Project"}, "ground_state": {"method": "r²SCAN", "program": "dft", "energy_above_hull_meV_per_atom": 58, "magnetic_order": "none"}, "notes_on_the_results": {"notes": ["A vibration at Γ is imaginary, at 197i cm⁻¹, so the crystal would distort. That vibration's kinetic energy is 100% O.", "ε∞ is 4.50. What follows is for the undistorted crystal, and leaves out any vibration that stays imaginary with the long wave's own field. By the others, 1/ε∞ − 1/ε₀, as a mean over directions, is 0.263, which is over 1/ε∞, as it can be only in an unstable crystal. The longitudinal polar modes that screen most lie between 11 and 89 meV. One mean stands for them only roughly. Of all this, only ε∞ counts as a value.", "Electrons, at X: the conductivity mass is 4.8, and α uses ⟨√m⟩² = 5.0. Summed over the polar modes, α is 12.06, and with a mean phonon of 38 meV the length √(ħ/2mω) is 4.5 Å. The polaron is bound by 702 meV, and its mass is 1800. The polaron's binding and mass are unsure, since so strongly coupled a carrier may well trap itself and hop, which a large polaron's model doesn't describe. None of these numbers for the electrons counts as a value, since the crystal would distort.", "Holes, at Γ: the conductivity mass is 1.9, and α uses ⟨√m⟩² = 2.2, over 3 bands. Summed over the polar modes, α is 8.09, and with a mean phonon of 38 meV the length √(ħ/2mω) is 6.6 Å. The polaron is bound by 378 meV, and its mass is 90. The bands' mixing, which is left out, would make the polaron heavier. By direction and band, the masses run from about 1.2 to 16 or more, so one mass stands for them only roughly. The polaron's binding and mass are unsure, since so strongly coupled a carrier may well trap itself and hop, which a large polaron's model doesn't describe. At 0.78 Å⁻¹ from this edge the band is still within 0.05 eV of it, where even the heaviest fitted mass would put it 0.15 eV away. So the band is flatter along that way than the model takes it to be, or has another valley there, and these carriers' values are rough. None of these numbers for the holes counts as a value, since the crystal would distort."]}, "run_times": {"this_property": ["r²SCAN DFPT Γ-point phonons, permittivity and Born charges with their ground state (10 atoms, 4×4×4 k-mesh, further k-points of its own for the field's response): 50 s on 4 vCPUs (Intel Xeon).", "r²SCAN single point with band energies, 2 runs (10 atoms, 4×4×4 k-mesh): 11 s (bands at 49 k-points) and 12 s (bands at 56 k-points) on 4 vCPUs (AMD EPYC).", "Together these used 4.9 vCPU-minutes."]}}